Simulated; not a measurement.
{"formula": "SrAg2F8", "space_group": "I422", "property": "electronic permittivity and Born charges", "method": {"name": "HSE06 perturbation theory, with the ions held, on the structure from r²SCAN", "program": "dft", "known_error": "In our tests of HSE06 on 19 crystals without moments, the electronic permittivity was typically 2% from the measured one, and at worst 35% too low."}, "notes": ["The indices and the reflectance, at normal incidence, hold well below the gap and above the vibrations, and the polarisability is by Clausius and Mossotti's relation. A single permittivity is a mean over directions, and the single index and the reflectance follow from the mean electronic permittivity. The principal indices are listed lowest first, and the birefringence is their spread.", "Tensors have x along a and y in the plane of a and b, and a Born tensor is that of the atom at its site's listed position, with a row for each direction of the field.", "The structure's stability wasn't tested in HSE06.", "The remaining notes are on the crystal's structure and ground state.", "In our tests on oxides and fluorides of Cu or Ag that is beyond divalent, the gap in r²SCAN was typically 45 to 65% narrower than HSE06's, which may itself be too wide."], "structure": {"cell": {"a": 5.58, "c": 11.258}, "sites": [["Ag", "4d", 0, 0.5, 0.25], ["Sr", "2a", 0, 0, 0], ["F", "16k", 0.1705, 0.3194, 0.8684]], "relaxed_in": "r²SCAN", "starting_structure": "a calculated one, made by putting other elements into a structure from the Materials Project or the Crystallography Open Database and relaxing it with the learned potential PET-OMat"}, "values": {"electronic_permittivity": 2.44, "refractive_index": 1.56, "principal_refractive_indices": [1.539, 1.539, 1.603], "birefringence": 0.064, "reflectance_below_the_gap": 0.048, "electronic_polarisability_Å3_per_formula_unit": 13.5, "electronic_permittivity_tensor": [[2.37, 0, 0], [0, 2.37, 0], [0, 0, 2.57]], "born_charges_e": [{"site": "Ag", "mean": 2.28, "tensor": [[2.3, 0.5, 0], [0.5, 2.3, 0], [0, 0, 2.23]]}, {"site": "Sr", "mean": 2.77, "tensor": [[2.46, 0, 0], [0, 2.46, 0], [0, 0, 3.38]]}, {"site": "F", "mean": -0.92, "tensor": [[-0.71, 0.26, -0.26], [0.17, -1.05, 0.57], [-0.16, 0.55, -0.98]]}]}, "ground_state": {"method": "r²SCAN", "program": "dft", "energy_above_hull_meV_per_atom": 0, "magnetic_order": "none"}, "run_times": {"this_property": ["HSE06 single point (11 atoms, 32 k-points): 14 s on 16 vCPUs (AMD EPYC).", "HSE06 DFPT permittivity and Born charges with their ground state (11 atoms, 32 k-points): 4.3 min on 16 vCPUs (AMD EPYC).", "Together these used 72 vCPU-minutes."]}}